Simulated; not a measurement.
{"formula": "Na3TmBi2Se6", "space_group": "C2/m", "property": "band gap", "method": {"name": "HSE06, without phonons or spin–orbit coupling, but for the values that name the coupling", "program": "Our DFT code (and our DFT code for the ground state's spin–orbit coupling)", "known_error": "In our tests on 56 compounds of Tl, Pb or Bi, HSE06 without spin–orbit coupling missed the measured gap by 0.5 eV on average, and was usually too wide."}, "notes": ["HSE06's band edges were sought on its k-mesh, at points where the ground state's bands lie at or near their edges, and where its own levels pointed to a narrower gap. So a place that symmetry doesn't fix is usually taken from those bands, and is only rough.", "Real 4f levels can lie within the gap, and absorb light below it.", "In our tests on 16 gaps under 4 eV, HSE06 with the coupling was 0.2 eV narrower than measured on average, and it can be 1 eV narrower in an ionic crystal.", "Coordinates of k are in the reciprocal axes of the conventional cell.", "The remaining notes are on the crystal's structure and ground state.", "Tm is calculated as trivalent, with its 4f electrons held in the core, so their moment and levels are left out. Its PAW file is pslibrary's, regenerated with an added f projector that was set by agreement with VASP.", "Tm's empty 4f level may really lie below the conduction band, and narrow the gap."], "values": {"band_gap_eV": 2.34, "gap_type": "indirect", "valence_top_at": "zone-boundary point k = (0, 1, 0)", "conduction_bottom_at": "near k = (0.01, 0, 0.3)", "least_direct_gap_eV": 2.62, "least_direct_gap_at": "zone-boundary point k = (0, 0, 0.5)", "band_gap_with_spin_orbit_eV": 1.73, "least_direct_gap_with_spin_orbit_eV": 2.01}, "structure": {"cell": {"a": 7.183, "b": 12.445, "c": 7.314, "beta": 109.13}, "sites": [["Na", "2a", 0, 0, 0], ["Na", "4g", 0, 0.3272, 0], ["Tm", "2d", 0, 0.5, 0.5], ["Bi", "4h", 0, 0.1658, 0.5], ["Se", "4i", 0.2566, 0, 0.738], ["Se", "8j", 0.2403, 0.3385, 0.7367]], "relaxed_in": "r²SCAN+rVV10", "starting_structure": "a calculated one from the Alexandria database"}, "ground_state": {"method": "r²SCAN+rVV10", "program": "Our DFT code, and our DFT code for spin–orbit coupling", "energy_above_hull_meV_per_atom": 4, "band_gap_eV": 2.08, "band_gap_with_spin_orbit_eV": 1.47, "magnetic_order_without_4f_moments": "none"}, "notes_on_the_results": {"notes": ["The gap with spin–orbit coupling is HSE06's, less the 0.61 eV that the coupling takes from the gap in r²SCAN+rVV10 on this structure. That is only an estimate. The least direct gap with it is estimated in the same way. HSE06 itself wasn't run with the coupling, which the build that ran it can't add with 4f electrons in the core.", "The remaining notes are on the crystal's structure and ground state.", "The earlier builds can't add it with PAW files that hold 4f electrons in the core. The two runs' gaps are 1.46 eV with the coupling and 2.08 eV without it, and the gap that is given adds that change to the ground state's own."]}, "run_times": {"this_property": ["Our DFT code, HSE06 single point with band energies (12 atoms, 36 k-points, bands at 6 k-points): 2.5 min on 16 vCPUs (Intel Xeon)."]}}